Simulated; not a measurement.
{"formula": "Be4Si2O7(OH)2", "space_group": "Cmc2_1", "property": "the elastic constants, and the bulk, shear and Young's moduli, in HSE06+D3", "method": {"name": "small strains in HSE06, starting from the crystal as relaxed in HSE06+D3", "program": "dft", "run_in": "HSE06+D3", "as_run": ["The DFT code strained the relaxed crystal in HSE06+D3. Its stresses are corrected for a coarse k-mesh by runs of r²SCAN+rVV10."], "in_general": "The crystal is relaxed in HSE06, with D3 dispersion if its ground state is in HSE06+D3 or has layers, chains or molecules, and strained slightly along each independent direction, in its magnetic order. Each cell's atoms are relaxed on a coarse k-mesh, and r²SCAN's change of stress on a fine one corrects for that, except in magnetic, correlated or nearly gapless insulators. The moduli are Hill's means at 0 K. The DFT code relaxes the crystal and each strained cell's atoms, and gives the stresses. Our own scripts combine them and fit the constants."}, "notes": ["The DFT code strained the relaxed crystal in HSE06+D3. Its stresses are corrected for a coarse k-mesh by runs of r²SCAN+rVV10."], "values": {"bulk_modulus_in_HSE06+D3_in_GPa": 75, "shear_modulus_in_HSE06+D3_in_GPa": 81, "Young's_modulus_in_HSE06+D3_in_GPa": 179}, "structure": {"cell": {"a": 8.631, "b": 15.039, "c": 4.529}, "sites": [["Be", "8b", 0.1708, 0.0537, 0], ["Be", "8b", 0.1727, 0.279, 0.4952], ["H", "4a", 0, 0.1364, 0.7882], ["H", "4a", 0, 0.1975, 0.2763], ["Si", "8b", 0.1745, 0.3866, 0.9966], ["O", "4a", 0, 0.0926, 0.9434], ["O", "4a", 0, 0.2411, 0.4328], ["O", "4a", 0, 0.4189, 0.9307], ["O", "8b", 0.2041, 0.29, 0.8462], ["O", "8b", 0.205, 0.043, 0.351], ["O", "8b", 0.2072, 0.3762, 0.3473]], "relaxed_in": "HSE06+D3", "starting_structure": "a measured one from the Crystallography Open Database"}, "notes_on_the_results": {"notes": ["Elastic constants in GPa (atoms relaxed under strains of about 1%, x along a and y in the plane of a and b): C₁₁ = 225, C₁₂ = 5.4, C₁₃ = 22.7, C₂₂ = 149, C₂₃ = 11.6, C₃₃ = 240, C₄₄ = 98.6, C₅₅ = 61.5, C₆₆ = 66.2.", "A polycrystal, by Hill's mean: bulk modulus 75.1 GPa, shear modulus 81.4 GPa, Young's modulus 179 GPa, Poisson's ratio 0.10.", "Held at HSE06+D3's lattice and not its own, and with its atoms relaxed, r²SCAN+rVV10 gives a bulk modulus of 77.4 GPa and a shear modulus of 80.9 GPa."]}, "run_times": {"this_calculation": ["r²SCAN+rVV10 relaxation in a fixed cell for the elastic constants, 7 runs (34 atoms, 64 k-points): from 16 s (7 steps) to 77 s (6 steps) on 16 vCPUs, summing to 3.2 min.", "HSE06+D3 relaxation in a fixed cell for the elastic constants, 6 runs (34 atoms, 12 k-points): from 13 s (3 steps) to 30 s (4 steps) on 16 vCPUs (AMD EPYC), summing to 2.3 min.", "r²SCAN+rVV10 single point for the elastic constants, 6 runs (34 atoms, 12 k-points): 15 to 17 s each on 4 vCPUs (AMD EPYC), summing to 97 s.", "r²SCAN+rVV10 single point for the elastic constants, 6 runs (34 atoms, 64 k-points): 8 to 14 s each on 16 vCPUs (AMD EPYC), summing to 68 s.", "Together these used 1.9 vCPU-hours."]}}